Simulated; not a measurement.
{"material": "amorphous Hf₈₃Si₁₀La₇ oxide", "family": "amorphous high-κ oxides", "design": {"base": "Hf", "second": "La", "second_percent": 7, "third": "Si", "third_percent": 10, "fourth": null, "fourth_percent": 0, "nitrogen": 0}, "nominal_atomic_percent": {"Hf": 27.99, "La": 2.36, "O": 66.27, "Si": 3.37}, "method": "One cell of this glass, which learned potentials quenched from the melt and DFT then relaxed. One cell's values scatter about the glass's. Springs kept the hot anions from pairing. So fast a quench leaves more disorder than a real glass has, and the composition may really crystallise or unmix. VASP then calculated the cells in r²SCAN+rVV10 at one k-point, without spin. A cell counts as relaxed if no force is over 0.15 eV/Å. A learned potential proposes how the ions follow a strain or a field, and directions in which it slides are pinned. That can leave one cell's modulus a fifth too high. The moduli are Voigt's averages, an upper bound. Neighbours are counted within 1.32 times the cation's usual distance to its three nearest anions, and their means are over the cations. The mean bond length averages each kind of bond's median. The formation energy is from the elements' crystals and molecules, whose runs had their own cutoff and k-meshes, with no correction. The electrons' responses are plain r²SCAN's. The spectrum is of independent electrons on a finer mesh, with the empty bands raised by HSE06's shift. Tauc's line is fitted where α is 30,000 to 200,000 per cm, and no gap is given where it ends well below the cells' lowest transitions. The index is at 633 nm, from ε∞ in a finite field, with that spectrum's dispersion.", "check_against_measurements": {"summary": "Against measurements on dense films and bulk glasses of oxides and oxynitrides, this method's mean error, and its root-mean-square error in a change, were: density 1% low and 5% (45 cases); Young's modulus 18% low and 21% (29 cases); index 1% high and 3% (34 cases); dielectric constant κ 3% low and 37% (76 cases); Tauc gap 13% low and 23% (31 cases, and 1 with no value). Over amorphous materials of all sorts, they were 1% high and 2% for 50 bond lengths, and 1% high and 13% for 53 coordination numbers. No formation energy or thermal conductivity was compared.", "properties": {"density": {"bar": "met", "least_change_taken_as_resolved": "12%"}, "Young's modulus": {"bar": "missed, with an error in a change of 21% (23% among films), against a bar of 11% and 64% for predicting no change", "least_change_taken_as_resolved": "26%"}, "refractive index": {"bar": "missed, with an error in a change of 4.1% among films, against a bar of 3.5% and 19% for predicting no change", "least_change_taken_as_resolved": "7%"}, "dielectric constant κ": {"bar": "missed, with an error in a change of 37% (45% among films), against a bar of 15% and 90% for predicting no change", "least_change_taken_as_resolved": "57%"}, "Tauc gap": {"bar": "missed, with an error in a change of 23%, against a bar of 9% and 39% for predicting no change", "least_change_taken_as_resolved": "26%"}, "mean bond length": {"bar": "missed, with an error in a change of 2.7% among films, against a bar of 2% and 22% for predicting no change", "least_change_taken_as_resolved": "4%"}, "mean coordination number": {"bar": "missed, with an error in a change of 13% (15% among films), against a bar of 10% and 69% for predicting no change", "least_change_taken_as_resolved": "17%"}}}, "atoms_in_the_cell": {"Hf": 27, "La": 4, "O": 66, "Si": 3}, "density_g_per_cm3": 8.203, "youngs_modulus_gpa": 118.418, "mean_coordination": 6.0, "mean_bond_length_angstrom": 2.108, "formation_energy_ev_per_atom": -3.649, "static_dielectric_constant": 16.675, "refractive_index": 2.012, "tauc_gap_ev": 5.607, "bulk_modulus_gpa": 106.007, "shear_modulus_gpa": 45.066, "electronic_dielectric_constant": 3.937, "hse06_gap_between_levels_at_gamma_ev": 5.514, "failures": [], "structure_from_the_learned_potential": {"cubic_cell_side_angstrom": 11.021, "positions_angstrom": {"Hf": [[4.657, 6.459, 10.756], [9.503, 1.246, 6.683], [0.884, 9.613, 7.6], [8.7, 5.757, 10.565], [6.695, 7.703, 7.755], [7.239, 7.662, 2.236], [3.332, 8.628, 1.644], [1.91, 8.8, 4.632], [0.858, 2.198, 9.023], [5.461, 0.974, 1.909], [4.499, 10.599, 6.864], [3.463, 3.943, 9.09], [9.671, 5.005, 3.477], [0.546, 6.15, 5.667], [10.694, 7.552, 1.971], [6.03, 9.765, 10.264], [9.137, 9.07, 10.019], [2.822, 10.457, 9.954], [0.216, 4.292, 0.736], [1.947, 1.428, 1.354], [6.251, 3.331, 10.925], [6.94, 5.576, 5.3], [3.835, 5.617, 5.822], [1.653, 3.229, 5.909], [6.136, 3.202, 7.369], [6.629, 1.333, 4.977], [9.239, 4.395, 7.414]], "La": [[9.225, 10.846, 2.018], [1.164, 6.574, 9.135], [3.89, 4.242, 2.612], [9.131, 8.931, 5.3]], "O": [[5.121, 5.523, 4.254], [3.817, 8.748, 3.817], [7.467, 9.588, 8.859], [7.959, 7.242, 6.21], [3.614, 1.609, 2.376], [10.345, 6.907, 4.122], [9.076, 8.791, 2.921], [5.07, 9.991, 2.2], [8.048, 2.508, 10.605], [0.334, 5.609, 2.294], [4.314, 4.396, 0.021], [8.094, 2.529, 7.305], [5.122, 10.894, 4.685], [2.669, 9.884, 6.249], [1.383, 0.254, 8.605], [2.391, 6.847, 4.95], [1.789, 3.425, 1.606], [10.868, 2.903, 7.108], [7.97, 0.208, 5.764], [7.115, 0.858, 3.05], [9.51, 3.974, 1.729], [5.703, 7.685, 9.522], [5.77, 9.204, 6.821], [10.034, 1.415, 4.706], [6.588, 8.704, 3.924], [5.45, 6.596, 6.561], [10.505, 5.953, 7.337], [7.423, 9.072, 0.592], [3.463, 5.934, 9.141], [2.411, 2.638, 7.774], [2.187, 8.81, 8.985], [0.558, 8.211, 6.116], [8.398, 7.225, 9.351], [10.237, 10.465, 6.87], [5.811, 2.992, 1.801], [10.776, 2.177, 10.976], [7.265, 4.961, 7.511], [4.432, 4.257, 7.267], [1.437, 4.075, 9.822], [2.92, 6.937, 0.683], [5.373, 7.224, 1.571], [5.887, 0.665, 0.06], [10.357, 9.036, 0.638], [10.624, 8.657, 8.815], [9.92, 1.393, 8.797], [1.487, 8.368, 2.63], [8.834, 4.604, 5.342], [1.633, 1.463, 4.938], [9.568, 4.378, 9.427], [7.752, 6.045, 3.498], [10.823, 6.208, 10.965], [5.309, 2.869, 9.215], [8.808, 6.729, 1.337], [0.311, 4.357, 4.735], [6.749, 5.253, 10.812], [9.031, 0.102, 10.768], [5.452, 1.357, 6.697], [0.388, 10.184, 4.338], [4.189, 9.149, 10.888], [2.452, 1.559, 10.42], [2.322, 10.39, 0.95], [1.955, 5.173, 6.838], [3.158, 3.912, 4.789], [0.355, 0.968, 2.543], [4.498, 10.717, 8.86], [6.438, 3.343, 5.271]], "Si": [[0.402, 0.783, 4.177], [9.338, 1.621, 10.289], [5.238, 9.544, 3.773]]}}, "structure_relaxed_by_dft": {"cubic_cell_side_angstrom": 10.966, "positions_angstrom": {"Hf": [[4.673, 6.382, 10.674], [9.454, 1.127, 6.713], [0.857, 9.505, 7.67], [8.539, 5.278, 10.589], [6.743, 7.458, 7.79], [7.228, 7.653, 2.138], [3.405, 8.584, 1.638], [1.947, 8.805, 4.645], [0.743, 2.201, 9.003], [5.492, 1.018, 2.045], [4.572, 10.496, 6.824], [3.403, 3.86, 9.031], [9.641, 4.96, 3.418], [0.57, 6.126, 5.563], [10.718, 7.547, 1.895], [6.065, 9.819, 10.148], [9.023, 8.473, 10.126], [2.832, 10.463, 9.932], [0.32, 4.355, 0.645], [1.98, 1.425, 1.398], [6.007, 3.185, 10.905], [6.884, 5.554, 5.125], [3.811, 5.583, 5.782], [1.637, 3.188, 5.891], [6.056, 3.236, 7.33], [6.767, 1.403, 5.088], [9.226, 4.353, 7.302]], "La": [[9.207, 10.779, 1.998], [1.137, 6.499, 9.021], [3.852, 4.245, 2.604], [9.064, 8.843, 5.268]], "O": [[5.051, 5.617, 4.154], [3.845, 8.758, 3.831], [7.613, 9.342, 8.899], [7.923, 7.117, 6.137], [3.619, 1.616, 2.45], [10.261, 6.811, 4.071], [9.065, 8.642, 2.847], [5.143, 9.978, 2.233], [7.981, 2.996, 10.382], [0.35, 5.558, 2.3], [4.199, 4.27, 0.038], [7.964, 2.448, 6.886], [5.247, 10.837, 4.724], [2.69, 9.838, 6.29], [1.234, 0.243, 8.675], [2.412, 6.827, 4.9], [1.783, 3.421, 1.615], [10.789, 2.822, 7.069], [7.964, 0.035, 5.788], [7.177, 0.946, 3.141], [9.345, 4.281, 1.417], [5.673, 7.706, 9.526], [5.792, 9.047, 6.919], [9.967, 1.387, 4.733], [6.622, 8.603, 3.912], [5.478, 6.426, 6.548], [10.407, 5.928, 7.172], [7.358, 9.159, 0.624], [3.507, 5.864, 9.062], [2.32, 2.579, 7.759], [2.21, 8.776, 9.025], [0.606, 8.149, 6.101], [8.296, 6.796, 9.239], [10.2, 10.31, 6.865], [5.801, 3.038, 1.907], [10.647, 2.299, 10.942], [7.275, 4.87, 7.614], [4.322, 4.169, 7.193], [1.452, 4.076, 9.794], [2.944, 6.928, 0.64], [5.319, 7.263, 1.547], [5.819, 0.909, 0.125], [10.356, 9.101, 0.621], [10.548, 8.448, 8.819], [9.685, 1.457, 8.812], [1.52, 8.309, 2.624], [8.742, 4.567, 5.232], [1.645, 1.43, 4.919], [9.806, 4.364, 9.285], [7.752, 5.975, 3.276], [10.897, 6.297, 10.949], [5.205, 2.79, 9.117], [8.699, 6.948, 0.877], [0.29, 4.282, 4.708], [6.538, 5.187, 10.791], [8.594, 0.512, 10.966], [5.477, 1.347, 6.691], [0.379, 10.116, 4.29], [4.271, 9.28, 10.893], [2.416, 1.598, 10.39], [2.338, 10.365, 0.979], [1.923, 5.14, 6.798], [3.129, 3.903, 4.765], [0.348, 1.031, 2.546], [4.528, 10.726, 8.823], [6.278, 3.456, 5.227]], "Si": [[0.389, 0.776, 4.171], [9.152, 1.845, 10.304], [5.299, 9.499, 3.792]]}}, "run_times": ["melt and quench on the learned potential PET-MAD-S 1.6 (with VASP's single points, to correct its pressure), 6 runs (98 to 101 atoms): 5,216 to 7,307 s each on 4 vCPUs (AMD EPYC, Intel Xeon).", "r²SCAN+rVV10 relaxation in VASP, 6 runs (98 to 101 atoms): 445 to 1,585 s each on 16 vCPUs (AMD EPYC, Intel Xeon).", "r²SCAN response to a field in VASP, 4 runs (98 to 101 atoms): 1,376 to 3,780 s each on 16 vCPUs (AMD EPYC, Intel Xeon).", "r²SCAN+rVV10 force constants in VASP, 4 runs (98 to 101 atoms): 694 to 1,561 s each on 16 vCPUs (AMD EPYC, Intel Xeon).", "r²SCAN+rVV10 elastic constants in VASP, 6 runs (98 to 101 atoms): 1,059 to 1,490 s each on 16 vCPUs (AMD EPYC).", "HSE06 levels in VASP, 4 runs (98 to 101 atoms): 190 to 412 s each on 16 vCPUs (AMD EPYC, Intel Xeon).", "r²SCAN optical spectrum in VASP, 4 runs (98 to 101 atoms): 658 to 1,047 s each on 16 vCPUs (AMD EPYC, Intel Xeon)."]}